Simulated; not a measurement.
{"formula": "MgAu8Ge2", "space_group": "C2/m", "property": "Bader charges", "method": {"name": "r²SCAN, with Bader's analysis of the density", "program": "our DFT code", "known_error": "In our tests on over 100 crystals, our DFT code's and VASP's mean charges of an element differed by 0.01 e in the median, and by about 0.3 e at most, in perchlorates, where our DFT code's match a calculation with all the electrons."}, "notes": ["Sites are numbered by element in the order of the structure's list, and are given only where an element's atoms differ by 0.05 e or more.", "A Bader charge is not an oxidation state: in a salt it's usually smaller, and in an alloy it also counts how the atoms share the space.", "Our own script averages the atoms' charges, and gives any maximum of the density on a bond between two like atoms of a non-metal or metalloid to those atoms.", "Electrons between the atoms, as in an electride, count as an atom's unless the density has a maximum there.", "The values leave out spin–orbit coupling."], "caution": "The crystal's structure or ground state is in some doubt; see the notes after the results.", "values": {"mean_charges_e": {"Mg": 1.66, "Au": -0.35, "Ge": 0.56}, "charges_of_unlike_sites_e": {"Au1": -0.37, "Au2": -0.32, "Au3": -0.36, "Au4": -0.34}, "mean_basin_volumes_Å3": {"Mg": 5.5, "Au": 20.8, "Ge": 15.1}}, "structure": {"cell": {"a": 15.734, "b": 3.72, "c": 7.175, "beta": 106}, "sites": [["Mg", "2a", 0, 0, 0], ["Au", "4i", 0.1245, 0, 0.3918], ["Au", "4i", 0.1568, 0, 0.8241], ["Au", "4i", 0.3582, 0, 0.8994], ["Au", "4i", 0.4868, 0, 0.2925], ["Ge", "4i", 0.2863, 0, 0.3561]], "relaxed_in": "r²SCAN", "starting_structure": "a calculated one from the Alexandria database"}, "ground_state": {"method": "r²SCAN", "program": "our DFT code", "energy_above_hull_meV_per_atom": 93, "magnetic_order": "none"}, "notes_on_the_results": {"notes": ["The remaining notes are on the crystal's structure and ground state.", "The crystal's relaxation moved far from the starting structure."]}, "run_times": {"this_property": ["Our DFT code, r²SCAN single point with Bader charges (11 atoms, 450 k-points): 22 s on 16 vCPUs (AMD EPYC)."]}}